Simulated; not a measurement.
{"formula": "CrSnF5", "space_group": "Immm", "property": "refractive index and optical absorption", "method": {"name": "r²SCAN+U by independent particles, moved to HSE06's gap, without excitons, local fields, phonons or spin–orbit coupling", "program": "dft", "known_error": "We have no test on magnets, and in our tests on 54 other crystals with direct gaps over 1.2 eV, it missed the refractive index measured below the gap by 3% on average."}, "notes": ["In a magnet one shift for all transitions is crude, and those within an ion's own shell, which colour many such crystals, are missing. Its magnetic order, with its orbitals, has less symmetry than the given structure, and so adds to any difference between polarisations. Domains, or warmth, would average that part out.", "The onsets share the error of HSE06's gap. In our tests on 44 magnetic insulators of 3d metals, HSE06 missed the measured gap, mostly an edge of absorption, by 0.7 eV on average, and was usually too wide.", "The remaining notes are on the crystal's structure and ground state.", "In our tests on five chlorides and bromides, the gap in r²SCAN with a U was up to 1.5 eV too narrow. We have tested no fluoride, whose gap may be several eV too narrow.", "r²SCAN+U can choose the wrong magnetic order, or give one to a crystal that really has none."], "caution": "Some of these results are doubtful; see the notes after them.", "values": {"refractive_index_at_long_wavelengths": 1.71, "electronic_permittivity": 2.91, "refractive_index_at_589_nm": 1.75, "refractive_index_at_589_nm_by_polarisation": {"along a": 1.71, "along b": 1.72, "along c": 1.82}, "birefringence_at_long_wavelengths": 0.092, "birefringence_at_589_nm": 0.11, "abbe_number": 22, "onset_of_direct_absorption_at_1_per_μm_eV": 3.85, "onset_above_band_gap_eV": 0.1, "onset_of_direct_absorption_at_10_per_μm_eV": 4.45, "direct_absorption_at_589_nm_per_μm": 0, "efficiency_of_an_ideal_solar_cell_0.5_μm_thick_by_direct_absorption_percent": 0.1}, "structure": {"cell": {"a": 3.887, "b": 6.832, "c": 8.357}, "sites": [["Cr", "2a", 0, 0, 0], ["Sn", "2c", 0.5, 0.5, 0], ["F", "2b", 0, 0.5, 0.5], ["F", "4g", 0, 0.2818, 0], ["F", "4i", 0, 0, 0.2263]], "relaxed_in": "r²SCAN+U (U = 1 eV on Cr)", "starting_structure": "a calculated one from the Alexandria database"}, "ground_state": {"method": "r²SCAN+U", "program": "dft", "energy_above_hull_meV_per_atom": 75, "magnetic_order": "antiferromagnetic"}, "notes_on_the_results": {"notes": ["Every transition is moved up by 1.12 eV, which makes the least direct gap 3.81 eV, as in HSE06. The band gap in HSE06 is 3.76 eV, and without phonons nothing is absorbed between the two.", "The transition across r²SCAN+U's least direct gap is weak: its Kane energy 2|p|²/m is 0.14 eV, as a mean over polarisations (0.40 along a, 0.00 along b and 0.02 along c). The first transition at that point whose mean Kane energy is 1 eV or more lies 0.55 eV higher.", "Some polarisation reaches 1 per μm at 3.82 eV, and at 4.55 eV all of them do, a spread of 0.73 eV. By axis, it is first reached at 3.82 eV along a, 4.55 eV along b and 3.87 eV along c.", "Up to 11 eV, the mean ε₂, smoothed by 0.1 eV, has 5 peaks, of which the lowest in energy and the most prominent are 2.7 at 5.5 eV, 2.8 at 6.1 eV, 2.9 at 6.9 eV and 3.1 at 9.5 eV.", "The order of its spins splits polarisations that the given structure makes alike, so the spread of the onsets is unsure, and the birefringence may owe something to that order."]}, "run_times": {"this_property": ["HSE06 single point with band energies (14 atoms, 45 k-points, bands at 8 k-points, spin-polarised): 25 s on 16 vCPUs (AMD EPYC).", "r²SCAN+U single point with independent-particle optics (14 atoms, 180 k-points, 119 bands, k·p interpolation between the k-points, spin-polarised): 56 s on 16 vCPUs (AMD EPYC).", "r²SCAN+U single point with independent-particle optics (14 atoms, 180 k-points, 1 k-point for the optics, 34 empty bands, spin-polarised): 22 s on 16 vCPUs (AMD EPYC).", "Together these used 27 vCPU-minutes."]}}